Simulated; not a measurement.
{"formula": "K6PbI8", "space_group": "Fm-3m", "property": "refractive index and optical absorption", "method": {"name": "r²SCAN with spin–orbit coupling, by independent particles, with the shift that would give HSE06's gap without the coupling, and without excitons, local fields or phonons", "program": "dft", "known_error": "In our tests it missed 15 measured gaps of compounds of Tl, Pb or Bi by 0.4 eV on average, mostly too low, and eight refractive indices were 4% too high."}, "notes": ["Each transition is smeared by 0.1 eV, which limits how well an onset is placed.", "In our tests on five halides of Tl or Pb, HSE06's gap with the coupling was 0.4 to 1.0 eV narrower than the measured one.", "The remaining notes are on the crystal's structure and ground state.", "Without spin–orbit coupling, the gap in r²SCAN+rVV10 of a halide of Tl or Pb is typically about 10% too narrow.", "With spin–orbit coupling a gap in r²SCAN+rVV10 is usually too narrow, so it needn't be nearer the real one than the gap without."], "values": {"refractive_index_at_long_wavelengths": 1.85, "electronic_permittivity": 3.43, "refractive_index_at_589_nm": 1.93, "abbe_number": 13, "onset_of_direct_absorption_at_1_per_μm_eV": 3.59, "onset_above_band_gap_eV": 0.16, "onset_of_direct_absorption_at_10_per_μm_eV": 3.59, "direct_absorption_at_589_nm_per_μm": 0, "efficiency_of_an_ideal_solar_cell_0.5_μm_thick_by_direct_absorption_percent": 0.9}, "structure": {"cell": {"a": 13.938}, "sites": [["K", "24d", 0, 0.25, 0.25], ["Pb", "4a", 0, 0, 0], ["I", "8c", 0.25, 0.25, 0.25], ["I", "24e", 0.2338, 0, 0]], "relaxed_in": "r²SCAN+rVV10", "starting_structure": "a guess, made by putting other elements into another crystal's structure, and relaxing or resizing it with learned potentials"}, "ground_state": {"method": "r²SCAN+rVV10", "program": "dft", "energy_above_hull_meV_per_atom": 6, "magnetic_order": "none"}, "notes_on_the_results": {"notes": ["Every transition is moved up by 0.36 eV, which without the coupling would make the least direct gap 4.33 eV, as in HSE06. The coupling narrows r²SCAN's least direct gap by 0.74 eV, to 3.22 eV, which the shift makes 3.59 eV. It narrows r²SCAN's band gap by 0.80 eV, and the same change turns the 4.23 eV in HSE06 into 3.43 eV.", "Up to 11 eV, the mean ε₂, smoothed by 0.1 eV, has peaks of 2.8 at 4.1 eV, 2.8 at 5.6 eV, 4.8 at 7.3 eV and 4.5 at 8.6 eV.", "Without the coupling, by the same functional and shift, absorption would reach 1 per μm at 4.33 eV, which is 0.10 eV above its band gap of 4.23 eV; the index at 589 nm would be 1.89; the Abbe number would be 17.7; a film's efficiency would be 0.0%."]}, "run_times": {"this_property": ["r²SCAN single point, 2 runs (15 atoms): 11 s (16 k-points) and 11 s (4×4×4 k-mesh) on 4 vCPUs (Intel Xeon).", "r²SCAN single point with band energies (15 atoms, 16 k-points, bands at 22 k-points): 6 s on 16 vCPUs (AMD EPYC).", "r²SCAN single point with band energies (15 atoms, 16 k-points, bands at 21 k-points): 41 s on 4 vCPUs (Intel Xeon).", "HSE06 single point with band energies (15 atoms, 2×2×2 k-mesh, bands at 1 k-point): 9 s on 16 vCPUs (Intel Xeon).", "r²SCAN+SOC single point with band energies (15 atoms, 16 k-points, with a search for the band edges over many further k-points): 24 s on 16 vCPUs (Intel Xeon).", "r²SCAN+SOC single point with independent-particle optics (15 atoms, 3×3×3 k-mesh, 15×15×15 k-mesh for the optics, 426 bands): 14 min on 16 vCPUs (Intel Xeon).", "r²SCAN single point with independent-particle optics (15 atoms, 3×3×3 k-mesh, 15×15×15 k-mesh for the optics, 213 bands): 91 s on 16 vCPUs (Intel Xeon).", "r²SCAN single point with independent-particle optics (15 atoms, 3×3×3 k-mesh, 213 bands, k·p interpolation between the k-points): 99 s on 4 vCPUs (Intel Xeon).", "Together these used 4.4 vCPU-hours."]}}